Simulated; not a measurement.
{"material": "amorphous Dy₀.₆Ba₀.₄O₁.₃ on 4H-SiC", "family": "amorphous insulators on GaN and silicon carbide", "design": {"channel": "4H-SiC", "host": "Dy", "guest": "Ba", "share": 0.4, "nitrogen": 0}, "what": "one periodic stack of amorphous Dy₀.₆Ba₀.₄O₁.₃ and 4H-SiC(0001), with two interfaces", "formula": "Ba16Dy24C120H24O64Si120", "method": "Quenched from the melt with the learned potential PET-MAD, and partly relaxed in r²SCAN (our DFT code) with the channel's inner planes held. The barriers use this stack's line-up, HSE06 edges for the channel, and dielectric-dependent PBE0 edges for the vibrating glass. The channel is two mirrored halves, whose backs are capped with hydrogen and face each other across a gap.", "check_against_measurements": {"summary": "Barriers for holes were compared with 18 photoemission values from three groups, mostly of simple oxides on GaN. A change of insulator within one group's values was 0.63 eV off, against 1.03 eV for predicting no change, but among the metal oxides alone it was hardly better than predicting no change. Barriers for electrons failed the same check (1.6 eV off, no better than no change), and oxynitrides, the interface's own dipole and the other properties are unchecked.", "properties": {"barrier for holes": {"bar": "missed, with an error in a change of 0.63 eV, where 0.5 was allowed and predicting no change gives 1.03", "least_change_taken_as_resolved": "0.65 eV"}}, "failed": {"barrier for electrons": "an error in a change of 1.63 eV, against a bar of 0.50 and 1.60 for predicting no change"}}, "known_limit": "Against 12 measured cases on GaN and SiC, ten of this method's conduction edges were within about 0.8 eV, as often high as low. MgO's was about 3 eV too low, and that of an oxide of Al and Ti 1.5 eV too high. So a change in the barrier for electrons between insulators was no better than predicting none. Where our DFT code holds a lanthanide's 4f shell in the core, it uses pslibrary's PAW files with an added f projector. That projector was set by agreement with VASP, so a repeat in VASP isn't wholly independent.", "caveats": ["The learned potential treated Dy as Y. DFT has Dy with its 4f shell in the core, so the edges leave out any 4f levels.", "By our own rule, a cell is partly crystallised if its cations' strongest Bragg peak is over half a perfect crystal's. Glassy ones have 0.15 to 0.4 of it, and some lie between.", "The hybrid's gaps of these glasses can miss those of real films by about 2 eV either way. Silica's is 9.9 eV against a measured 8.9 (Afanas'ev and Stesmans, 2000), and MgO's barriers on GaN are 2.3 eV for holes and 0.1 for electrons, against a measured 1.2 and 2.8 (Supardan and colleagues, 2019)."], "quench_ps": 13.8, "partly_crystallised": false, "strongest_bragg_peak_of_the_cations": 0.355, "barriers_ev": {"electrons": 1.03, "holes": 0.644}, "r2scan_gap_at_one_k_point_ev": 0.819, "largest_force_left_ev_angstrom": 0.312, "structure_from_learned_potential": {"lattice_angstrom": [[9.228, 5.328, 0.0], [-9.228, 5.328, 0.0], [0.0, 0.0, 49.321]], "sites_fractional": [["Si", 0.9993, 0.5016, 0.544], ["Si", 0.1608, 0.8306, 0.557], ["Si", 0.0046, 0.006, 0.5573], ["Si", 0.1676, 0.34, 0.5555], ["Si", 0.3317, 0.6667, 0.5564], ["Si", 0.3366, 0.1679, 0.5574], ["Si", 0.4999, 0.5038, 0.5541], ["Si", 0.6664, 0.8343, 0.5576], ["Si", 0.4975, 0.9993, 0.5571], ["Si", 0.6676, 0.3301, 0.5565], ["Si", 0.8296, 0.6673, 0.5571], ["Si", 0.8328, 0.1688, 0.5567], ["C", 0.1677, 0.6688, 0.5421], ["C", 0.3302, 0.9983, 0.544], ["C", 0.1699, 0.1715, 0.5439], ["C", 0.3326, 0.5028, 0.5422], ["C", 0.4995, 0.8333, 0.544], ["C", 0.5024, 0.3344, 0.5435], ["C", 0.668, 0.6704, 0.5428], ["C", 0.8343, 0.0019, 0.5444], ["C", 0.6656, 0.1652, 0.5432], ["C", 0.8312, 0.5015, 0.543], ["C", 0.9967, 0.8341, 0.544], ["C", 0.9983, 0.3328, 0.542], ["Si", 0.1687, 0.6687, 0.5035], ["Si", 0.3327, 0.0001, 0.5054], ["Si", 0.1677, 0.1673, 0.5052], ["Si", 0.3336, 0.5006, 0.5044], ["Si", 0.5005, 0.8334, 0.5053], ["Si", 0.4998, 0.3325, 0.505], ["Si", 0.6674, 0.6685, 0.5047], ["Si", 0.8329, 0.9996, 0.5055], ["Si", 0.6656, 0.1655, 0.505], ["Si", 0.8313, 0.5004, 0.5037], ["Si", 0.9992, 0.8342, 0.5053], ["Si", 0.9995, 0.3315, 0.5034], ["C", 0.1667, 0.5, 0.4919], ["C", 0.3333, 0.8333, 0.4919], ["C", 0.1667, 1.0, 0.4919], ["C", 0.3333, 0.3333, 0.4919], ["C", 0.5, 0.6667, 0.4919], ["C", 0.5, 0.1667, 0.4919], ["C", 0.6667, 0.5, 0.4919], ["C", 0.8333, 0.8333, 0.4919], ["C", 0.6667, 1.0, 0.4919], ["C", 0.8333, 0.3333, 0.4919], ["C", 0.0, 0.6667, 0.4919], ["C", 0.0, 0.1667, 0.4919], ["Si", 0.1667, 0.5, 0.4535], ["Si", 0.3333, 0.8333, 0.4535], ["Si", 0.1667, 1.0, 0.4535], ["Si", 0.3333, 0.3333, 0.4535], ["Si", 0.5, 0.6667, 0.4535], ["Si", 0.5, 0.1667, 0.4535], ["Si", 0.6667, 0.5, 0.4535], ["Si", 0.8333, 0.8333, 0.4535], ["Si", 0.6667, 1.0, 0.4535], ["Si", 0.8333, 0.3333, 0.4535], ["Si", 0.0, 0.6667, 0.4535], ["Si", 0.0, 0.1667, 0.4535], ["C", 0.1667, 0.6667, 0.4407], ["C", 0.3333, 0.0, 0.4407], ["C", 0.1667, 0.1667, 0.4407], ["C", 0.3333, 0.5, 0.4407], ["C", 0.5, 0.8333, 0.4407], ["C", 0.5, 0.3333, 0.4407], ["C", 0.6667, 0.6667, 0.4407], ["C", 0.8333, 0.0, 0.4407], ["C", 0.6667, 0.1667, 0.4407], ["C", 0.8333, 0.5, 0.4407], ["C", 0.0, 0.8333, 0.4407], ["C", 0.0, 0.3333, 0.4407], ["Si", 0.1667, 0.6667, 0.4025], ["Si", 0.3333, 0.0, 0.4025], ["Si", 0.1667, 0.1667, 0.4025], ["Si", 0.3333, 0.5, 0.4025], ["Si", 0.5, 0.8333, 0.4025], ["Si", 0.5, 0.3333, 0.4025], ["Si", 0.6667, 0.6667, 0.4025], ["Si", 0.8333, 0.0, 0.4025], ["Si", 0.6667, 0.1667, 0.4025], ["Si", 0.8333, 0.5, 0.4025], ["Si", 0.0, 0.8333, 0.4025], ["Si", 0.0, 0.3333, 0.4025], ["C", 1.0, 0.5, 0.3898], ["C", 0.1667, 0.8333, 0.3898], ["C", 0.0, 0.0, 0.3898], ["C", 0.1667, 0.3333, 0.3898], ["C", 0.3333, 0.6667, 0.3898], ["C", 0.3333, 0.1667, 0.3898], ["C", 0.5, 0.5, 0.3898], ["C", 0.6667, 0.8333, 0.3898], ["C", 0.5, 1.0, 0.3898], ["C", 0.6667, 0.3333, 0.3898], ["C", 0.8333, 0.6667, 0.3898], ["C", 0.8333, 0.1667, 0.3898], ["Si", 1.0, 0.5, 0.3514], ["Si", 0.1667, 0.8333, 0.3514], ["Si", 0.0, 0.0, 0.3514], ["Si", 0.1667, 0.3333, 0.3514], ["Si", 0.3333, 0.6667, 0.3514], ["Si", 0.3333, 0.1667, 0.3514], ["Si", 0.5, 0.5, 0.3514], ["Si", 0.6667, 0.8333, 0.3514], ["Si", 0.5, 1.0, 0.3514], ["Si", 0.6667, 0.3333, 0.3514], ["Si", 0.8333, 0.6667, 0.3514], ["Si", 0.8333, 0.1667, 0.3514], ["C", 0.1667, 0.6667, 0.3386], ["C", 0.3333, 0.0, 0.3386], ["C", 0.1667, 0.1667, 0.3386], ["C", 0.3333, 0.5, 0.3386], ["C", 0.5, 0.8333, 0.3386], ["C", 0.5, 0.3333, 0.3386], ["C", 0.6667, 0.6667, 0.3386], ["C", 0.8333, 0.0, 0.3386], ["C", 0.6667, 0.1667, 0.3386], ["C", 0.8333, 0.5, 0.3386], ["C", 0.0, 0.8333, 0.3386], ["C", 0.0, 0.3333, 0.3386], ["H", 0.1667, 0.6667, 0.3169], ["H", 0.3333, 0.0, 0.3169], ["H", 0.1667, 0.1667, 0.3169], ["H", 0.3333, 0.5, 0.3169], ["H", 0.5, 0.8333, 0.3169], ["H", 0.5, 0.3333, 0.3169], ["H", 0.6667, 0.6667, 0.3169], ["H", 0.8333, 0.0, 0.3169], ["H", 0.6667, 0.1667, 0.3169], ["H", 0.8333, 0.5, 0.3169], ["H", 0.0, 0.8333, 0.3169], ["H", 0.0, 0.3333, 0.3169], ["Si", 0.0038, 0.5006, 0.9975], ["Si", 0.1659, 0.8353, 0.998], ["Si", 0.0019, 0.9995, 0.9972], ["Si", 0.1741, 0.3359, 0.9984], ["Si", 0.3342, 0.6725, 0.0083], ["Si", 0.331, 0.1664, 0.0078], ["Si", 0.5031, 0.504, 0.0078], ["Si", 0.6644, 0.8312, 0.9976], ["Si", 0.5048, 0.012, 0.9978], ["Si", 0.6716, 0.3393, 0.9985], ["Si", 0.8408, 0.6687, 0.9984], ["Si", 0.837, 0.1682, 0.9957], ["C", 0.1662, 0.6691, 0.013], ["C", 0.3346, 0.0013, 0.0126], ["C", 0.1658, 0.168, 0.0131], ["C", 0.3363, 0.5049, 0.0137], ["C", 0.5024, 0.8402, 0.0121], ["C", 0.5, 0.3346, 0.0132], ["C", 0.6711, 0.6687, 0.0126], ["C", 0.8328, 0.9987, 0.0106], ["C", 0.6713, 0.1719, 0.0116], ["C", 0.8378, 0.502, 0.0122], ["C", 0.0025, 0.8358, 0.0124], ["C", 0.0052, 0.3343, 0.0109], ["Si", 0.1649, 0.6667, 0.0516], ["Si", 0.3331, 0.9994, 0.0514], ["Si", 0.1645, 0.1659, 0.0516], ["Si", 0.3328, 0.5001, 0.0527], ["Si", 0.502, 0.8363, 0.0513], ["Si", 0.5009, 0.3334, 0.0525], ["Si", 0.6689, 0.6683, 0.0515], ["Si", 0.8333, 0.9999, 0.0495], ["Si", 0.6689, 0.1681, 0.0499], ["Si", 0.8349, 0.4999, 0.0503], ["Si", 0.0002, 0.8337, 0.0503], ["Si", 0.9996, 0.3326, 0.0497], ["C", 0.1667, 0.5, 0.0637], ["C", 0.3333, 0.8333, 0.0637], ["C", 0.1667, 1.0, 0.0637], ["C", 0.3333, 0.3333, 0.0637], ["C", 0.5, 0.6667, 0.0637], ["C", 0.5, 0.1667, 0.0637], ["C", 0.6667, 0.5, 0.0637], ["C", 0.8333, 0.8333, 0.0637], ["C", 0.6667, 1.0, 0.0637], ["C", 0.8333, 0.3333, 0.0637], ["C", 0.0, 0.6667, 0.0637], ["C", 0.0, 0.1667, 0.0637], ["Si", 0.1667, 0.5, 0.1021], ["Si", 0.3333, 0.8333, 0.1021], ["Si", 0.1667, 1.0, 0.1021], ["Si", 0.3333, 0.3333, 0.1021], ["Si", 0.5, 0.6667, 0.1021], ["Si", 0.5, 0.1667, 0.1021], ["Si", 0.6667, 0.5, 0.1021], ["Si", 0.8333, 0.8333, 0.1021], ["Si", 0.6667, 1.0, 0.1021], ["Si", 0.8333, 0.3333, 0.1021], ["Si", 0.0, 0.6667, 0.1021], ["Si", 0.0, 0.1667, 0.1021], ["C", 0.1667, 0.6667, 0.1149], ["C", 0.3333, 0.0, 0.1149], ["C", 0.1667, 0.1667, 0.1149], ["C", 0.3333, 0.5, 0.1149], ["C", 0.5, 0.8333, 0.1149], ["C", 0.5, 0.3333, 0.1149], ["C", 0.6667, 0.6667, 0.1149], ["C", 0.8333, 0.0, 0.1149], ["C", 0.6667, 0.1667, 0.1149], ["C", 0.8333, 0.5, 0.1149], ["C", 0.0, 0.8333, 0.1149], ["C", 0.0, 0.3333, 0.1149], ["Si", 0.1667, 0.6667, 0.1532], ["Si", 0.3333, 0.0, 0.1532], ["Si", 0.1667, 0.1667, 0.1532], ["Si", 0.3333, 0.5, 0.1532], ["Si", 0.5, 0.8333, 0.1532], ["Si", 0.5, 0.3333, 0.1532], ["Si", 0.6667, 0.6667, 0.1532], ["Si", 0.8333, 0.0, 0.1532], ["Si", 0.6667, 0.1667, 0.1532], ["Si", 0.8333, 0.5, 0.1532], ["Si", 0.0, 0.8333, 0.1532], ["Si", 0.0, 0.3333, 0.1532], ["C", 1.0, 0.5, 0.1658], ["C", 0.1667, 0.8333, 0.1658], ["C", 0.0, 0.0, 0.1658], ["C", 0.1667, 0.3333, 0.1658], ["C", 0.3333, 0.6667, 0.1658], ["C", 0.3333, 0.1667, 0.1658], ["C", 0.5, 0.5, 0.1658], ["C", 0.6667, 0.8333, 0.1658], ["C", 0.5, 1.0, 0.1658], ["C", 0.6667, 0.3333, 0.1658], ["C", 0.8333, 0.6667, 0.1658], ["C", 0.8333, 0.1667, 0.1658], ["Si", 1.0, 0.5, 0.2042], ["Si", 0.1667, 0.8333, 0.2042], ["Si", 0.0, 0.0, 0.2042], ["Si", 0.1667, 0.3333, 0.2042], ["Si", 0.3333, 0.6667, 0.2042], ["Si", 0.3333, 0.1667, 0.2042], ["Si", 0.5, 0.5, 0.2042], ["Si", 0.6667, 0.8333, 0.2042], ["Si", 0.5, 1.0, 0.2042], ["Si", 0.6667, 0.3333, 0.2042], ["Si", 0.8333, 0.6667, 0.2042], ["Si", 0.8333, 0.1667, 0.2042], ["C", 0.1667, 0.6667, 0.217], ["C", 0.3333, 0.0, 0.217], ["C", 0.1667, 0.1667, 0.217], ["C", 0.3333, 0.5, 0.217], ["C", 0.5, 0.8333, 0.217], ["C", 0.5, 0.3333, 0.217], ["C", 0.6667, 0.6667, 0.217], ["C", 0.8333, 0.0, 0.217], ["C", 0.6667, 0.1667, 0.217], ["C", 0.8333, 0.5, 0.217], ["C", 0.0, 0.8333, 0.217], ["C", 0.0, 0.3333, 0.217], ["H", 0.1667, 0.6667, 0.2387], ["H", 0.3333, 0.0, 0.2387], ["H", 0.1667, 0.1667, 0.2387], ["H", 0.3333, 0.5, 0.2387], ["H", 0.5, 0.8333, 0.2387], ["H", 0.5, 0.3333, 0.2387], ["H", 0.6667, 0.6667, 0.2387], ["H", 0.8333, 0.0, 0.2387], ["H", 0.6667, 0.1667, 0.2387], ["H", 0.8333, 0.5, 0.2387], ["H", 0.0, 0.8333, 0.2387], ["H", 0.0, 0.3333, 0.2387], ["O", 0.2245, 0.3537, 0.9678], ["Dy", 0.4638, 0.7186, 0.8771], ["Ba", 0.1444, 0.0505, 0.6988], ["O", 0.8887, 0.7813, 0.7074], ["O", 0.1881, 0.7749, 0.7681], ["O", 0.7805, 0.6257, 0.8153], ["Dy", 0.8546, 0.642, 0.6743], ["O", 0.9011, 0.4436, 0.9098], ["Dy", 0.9743, 0.649, 0.9319], ["O", 0.1893, 0.792, 0.7017], ["O", 0.1299, 0.1496, 0.6533], ["O", 0.1373, 0.5234, 0.7302], ["O", 0.9634, 0.8457, 0.7646], ["Dy", 0.6712, 0.2698, 0.6841], ["O", 0.3312, 0.5264, 0.689], ["O", 0.8262, 0.9825, 0.6429], ["O", 0.4999, 0.001, 0.59], ["Dy", 0.6458, 0.8589, 0.6724], ["O", 0.0217, 0.5628, 0.8111], ["O", 0.5931, 0.8558, 0.7137], ["Dy", 0.4711, 0.4388, 0.6764], ["O", 0.4066, 0.4185, 0.6336], ["O", 0.6496, 0.3529, 0.9671], ["Dy", 0.0171, 0.7117, 0.7366], ["Ba", 0.3826, 0.7765, 0.9409], ["O", 0.6725, 0.433, 0.6566], ["O", 0.9739, 0.2078, 0.7055], ["O", 0.5911, 0.9131, 0.9045], ["O", 0.557, 0.5923, 0.8613], ["O", 0.8961, 0.4788, 0.6959], ["Dy", 0.1503, 0.5749, 0.6874], ["O", 0.0644, 0.4356, 0.65], ["Dy", 0.2348, 0.8278, 0.87], ["Ba", 0.0984, 0.3808, 0.9272], ["O", 0.6329, 0.7999, 0.9659], ["O", 0.4954, 0.0173, 0.9658], ["Dy", 0.8055, 0.7126, 0.8629], ["O", 0.8668, 0.9367, 0.8598], ["Ba", 0.2917, 0.9223, 0.6275], ["Dy", 0.6775, 0.0328, 0.6169], ["O", 0.7288, 0.2806, 0.8324], ["O", 0.839, 0.672, 0.9663], ["O", 0.0202, 0.0169, 0.5905], ["Dy", 0.904, 0.3277, 0.7345], ["Dy", 0.3107, 0.4603, 0.7325], ["Dy", 0.0256, 0.7759, 0.8042], ["Dy", 0.3689, 0.3707, 0.883], ["O", 0.6543, 0.212, 0.7279], ["Dy", 0.5161, 0.3081, 0.7403], ["O", 0.4563, 0.9039, 0.8502], ["O", 0.1842, 0.7927, 0.9126], ["O", 0.6868, 0.3392, 0.5892], ["Ba", 0.4353, 0.1332, 0.8267], ["O", 0.2829, 0.2421, 0.7403], ["O", 0.364, 0.5751, 0.7707], ["O", 0.0242, 0.0139, 0.9653], ["O", 0.1559, 0.3556, 0.5879], ["Ba", 0.4167, 0.9084, 0.7339], ["O", 0.277, 0.0499, 0.8749], ["O", 0.0241, 0.52, 0.9655], ["O", 0.2398, 0.6189, 0.8685], ["O", 0.6617, 0.6784, 0.6496], ["O", 0.8272, 0.7066, 0.9078], ["Ba", 0.2428, 0.063, 0.9282], ["O", 0.3154, 0.6601, 0.5892], ["Ba", 0.0913, 0.1244, 0.7772], ["O", 0.0254, 0.759, 0.8521], ["O", 0.387, 0.5545, 0.9108], ["Ba", 0.4833, 0.5093, 0.8115], ["Ba", 0.6608, 0.2172, 0.9269], ["O", 0.8387, 0.1702, 0.9633], ["Dy", 0.9617, 0.2076, 0.6632], ["O", 0.1727, 0.8319, 0.966], ["Ba", 0.713, 0.0606, 0.8574], ["Dy", 0.1118, 0.0731, 0.8558], ["Dy", 0.4606, 0.646, 0.6181], ["Ba", 0.8254, 0.94, 0.9276], ["O", 0.6661, 0.8331, 0.5915], ["O", 0.7114, 0.1344, 0.6581], ["O", 0.4892, 0.8342, 0.6415], ["Dy", 0.781, 0.4325, 0.7993], ["O", 0.5459, 0.5043, 0.7214], ["O", 0.1425, 0.8003, 0.5889], ["O", 0.4484, 0.232, 0.6921], ["O", 0.1511, 0.0041, 0.815], ["Dy", 0.8806, 0.8438, 0.6192], ["Ba", 0.9824, 0.4622, 0.8592], ["Dy", 0.143, 0.5518, 0.7775], ["O", 0.4751, 0.3037, 0.9117], ["O", 0.5009, 0.5177, 0.5867], ["Dy", 0.6196, 0.4547, 0.6148], ["O", 0.8892, 0.5067, 0.7581], ["O", 0.0043, 0.3105, 0.7713], ["Dy", 0.214, 0.2348, 0.6145], ["O", 0.843, 0.1857, 0.5894], ["O", 0.0006, 0.7691, 0.6433], ["O", 0.3451, 0.1719, 0.5907], ["Ba", 0.5909, 0.538, 0.9384], ["O", 0.1358, 0.2121, 0.8938], ["Ba", 0.7065, 0.7518, 0.745], ["O", 0.5506, 0.3325, 0.7839], ["O", 0.8123, 0.6495, 0.5904], ["O", 0.3055, 0.2914, 0.8405], ["Ba", 0.0132, 0.4981, 0.6068]]}, "structure_after_r2scan": {"lattice_angstrom": [[9.228, 5.328, 0.0], [-9.228, 5.328, 0.0], [0.0, 0.0, 49.321]], "sites_fractional": [["Si", 0.0005, 0.5017, 0.5451], ["Si", 0.1608, 0.8312, 0.5571], ["Si", 0.0049, 0.0056, 0.5574], ["Si", 0.169, 0.3401, 0.5554], ["Si", 0.3335, 0.6675, 0.5566], ["Si", 0.3385, 0.1683, 0.5574], ["Si", 0.5013, 0.5019, 0.5539], ["Si", 0.6681, 0.8328, 0.5572], ["Si", 0.5013, 0.9994, 0.5579], ["Si", 0.669, 0.3307, 0.5566], ["Si", 0.8305, 0.6652, 0.5562], ["Si", 0.8331, 0.1676, 0.5568], ["C", 0.1686, 0.6691, 0.5424], ["C", 0.3325, 0.9983, 0.5446], ["C", 0.1707, 0.1711, 0.5439], ["C", 0.3341, 0.503, 0.5423], ["C", 0.501, 0.8334, 0.544], ["C", 0.5032, 0.3335, 0.5432], ["C", 0.6684, 0.6687, 0.5424], ["C", 0.8353, 0.0015, 0.5442], ["C", 0.6665, 0.1652, 0.5434], ["C", 0.8324, 0.5003, 0.5422], ["C", 0.9976, 0.8344, 0.5437], ["C", 0.9993, 0.333, 0.5421], ["Si", 0.1686, 0.6685, 0.5037], ["Si", 0.3332, 0.0, 0.5057], ["Si", 0.1681, 0.1674, 0.5054], ["Si", 0.3339, 0.5007, 0.5045], ["Si", 0.5007, 0.8333, 0.5055], ["Si", 0.5, 0.3322, 0.505], ["Si", 0.6675, 0.6682, 0.5047], ["Si", 0.833, 0.9995, 0.5055], ["Si", 0.6656, 0.1654, 0.5052], ["Si", 0.8316, 0.5, 0.5036], ["Si", 0.9993, 0.8343, 0.5053], ["Si", 0.9995, 0.3316, 0.5035], ["C", 0.1667, 0.5, 0.4919], ["C", 0.3333, 0.8333, 0.4919], ["C", 0.1667, 1.0, 0.4919], ["C", 0.3333, 0.3333, 0.4919], ["C", 0.5, 0.6667, 0.4919], ["C", 0.5, 0.1667, 0.4919], ["C", 0.6667, 0.5, 0.4919], ["C", 0.8333, 0.8333, 0.4919], ["C", 0.6667, 1.0, 0.4919], ["C", 0.8333, 0.3333, 0.4919], ["C", 0.0, 0.6667, 0.4919], ["C", 0.0, 0.1667, 0.4919], ["Si", 0.1667, 0.5, 0.4535], ["Si", 0.3333, 0.8333, 0.4535], ["Si", 0.1667, 1.0, 0.4535], ["Si", 0.3333, 0.3333, 0.4535], ["Si", 0.5, 0.6667, 0.4535], ["Si", 0.5, 0.1667, 0.4535], ["Si", 0.6667, 0.5, 0.4535], ["Si", 0.8333, 0.8333, 0.4535], ["Si", 0.6667, 1.0, 0.4535], ["Si", 0.8333, 0.3333, 0.4535], ["Si", 0.0, 0.6667, 0.4535], ["Si", 0.0, 0.1667, 0.4535], ["C", 0.1667, 0.6667, 0.4407], ["C", 0.3333, 0.0, 0.4407], ["C", 0.1667, 0.1667, 0.4407], ["C", 0.3333, 0.5, 0.4407], ["C", 0.5, 0.8333, 0.4407], ["C", 0.5, 0.3333, 0.4407], ["C", 0.6667, 0.6667, 0.4407], ["C", 0.8333, 0.0, 0.4407], ["C", 0.6667, 0.1667, 0.4407], ["C", 0.8333, 0.5, 0.4407], ["C", 0.0, 0.8333, 0.4407], ["C", 0.0, 0.3333, 0.4407], ["Si", 0.1667, 0.6667, 0.4025], ["Si", 0.3333, 0.0, 0.4025], ["Si", 0.1667, 0.1667, 0.4025], ["Si", 0.3333, 0.5, 0.4025], ["Si", 0.5, 0.8333, 0.4025], ["Si", 0.5, 0.3333, 0.4025], ["Si", 0.6667, 0.6667, 0.4025], ["Si", 0.8333, 0.0, 0.4025], ["Si", 0.6667, 0.1667, 0.4025], ["Si", 0.8333, 0.5, 0.4025], ["Si", 0.0, 0.8333, 0.4025], ["Si", 0.0, 0.3333, 0.4025], ["C", 1.0, 0.5, 0.3898], ["C", 0.1667, 0.8333, 0.3898], ["C", 0.0, 0.0, 0.3898], ["C", 0.1667, 0.3333, 0.3898], ["C", 0.3333, 0.6667, 0.3898], ["C", 0.3333, 0.1667, 0.3898], ["C", 0.5, 0.5, 0.3898], ["C", 0.6667, 0.8333, 0.3898], ["C", 0.5, 1.0, 0.3898], ["C", 0.6667, 0.3333, 0.3898], ["C", 0.8333, 0.6667, 0.3898], ["C", 0.8333, 0.1667, 0.3898], ["Si", 1.0, 0.5, 0.3514], ["Si", 0.1667, 0.8333, 0.3514], ["Si", 0.0, 0.0, 0.3514], ["Si", 0.1667, 0.3333, 0.3514], ["Si", 0.3333, 0.6667, 0.3514], ["Si", 0.3333, 0.1667, 0.3514], ["Si", 0.5, 0.5, 0.3514], ["Si", 0.6667, 0.8333, 0.3514], ["Si", 0.5, 1.0, 0.3514], ["Si", 0.6667, 0.3333, 0.3514], ["Si", 0.8333, 0.6667, 0.3514], ["Si", 0.8333, 0.1667, 0.3514], ["C", 0.1667, 0.6667, 0.3386], ["C", 0.3333, 0.0, 0.3386], ["C", 0.1667, 0.1667, 0.3386], ["C", 0.3333, 0.5, 0.3386], ["C", 0.5, 0.8333, 0.3386], ["C", 0.5, 0.3333, 0.3386], ["C", 0.6667, 0.6667, 0.3386], ["C", 0.8333, 0.0, 0.3386], ["C", 0.6667, 0.1667, 0.3386], ["C", 0.8333, 0.5, 0.3386], ["C", 0.0, 0.8333, 0.3386], ["C", 0.0, 0.3333, 0.3386], ["H", 0.1667, 0.6667, 0.3169], ["H", 0.3333, 0.0, 0.3169], ["H", 0.1667, 0.1667, 0.3169], ["H", 0.3333, 0.5, 0.3169], ["H", 0.5, 0.8333, 0.3169], ["H", 0.5, 0.3333, 0.3169], ["H", 0.6667, 0.6667, 0.3169], ["H", 0.8333, 0.0, 0.3169], ["H", 0.6667, 0.1667, 0.3169], ["H", 0.8333, 0.5, 0.3169], ["H", 0.0, 0.8333, 0.3169], ["H", 0.0, 0.3333, 0.3169], ["Si", 0.0026, 0.4983, 0.9975], ["Si", 0.1643, 0.8337, 0.9981], ["Si", 0.9996, 0.9976, 0.9969], ["Si", 0.1735, 0.3356, 0.9984], ["Si", 0.3334, 0.6706, 0.0085], ["Si", 0.33, 0.1651, 0.0072], ["Si", 0.5013, 0.5025, 0.0081], ["Si", 0.6622, 0.8283, 0.9976], ["Si", 0.5026, 0.0076, 0.998], ["Si", 0.6702, 0.336, 0.9983], ["Si", 0.8386, 0.6663, 0.9981], ["Si", 0.8349, 0.1654, 0.9957], ["C", 0.1655, 0.6672, 0.0129], ["C", 0.3335, 0.0002, 0.0126], ["C", 0.1647, 0.1665, 0.0127], ["C", 0.3347, 0.5031, 0.0143], ["C", 0.5014, 0.838, 0.0124], ["C", 0.4993, 0.3333, 0.0133], ["C", 0.6697, 0.6667, 0.0126], ["C", 0.8311, 0.9966, 0.0105], ["C", 0.6695, 0.1692, 0.0115], ["C", 0.8364, 0.4999, 0.012], ["C", 0.0005, 0.8338, 0.0122], ["C", 0.0036, 0.3323, 0.0109], ["Si", 0.1649, 0.6665, 0.0514], ["Si", 0.3328, 0.9995, 0.0513], ["Si", 0.1642, 0.1653, 0.0512], ["Si", 0.3325, 0.4999, 0.0529], ["Si", 0.5016, 0.8358, 0.0513], ["Si", 0.5009, 0.3331, 0.0524], ["Si", 0.6687, 0.6678, 0.0514], ["Si", 0.8328, 0.9992, 0.0493], ["Si", 0.6686, 0.1676, 0.0497], ["Si", 0.8348, 0.4994, 0.05], ["Si", 0.9998, 0.8332, 0.05], ["Si", 0.9994, 0.3321, 0.0495], ["C", 0.1667, 0.5, 0.0637], ["C", 0.3333, 0.8333, 0.0637], ["C", 0.1667, 1.0, 0.0637], ["C", 0.3333, 0.3333, 0.0637], ["C", 0.5, 0.6667, 0.0637], ["C", 0.5, 0.1667, 0.0637], ["C", 0.6667, 0.5, 0.0637], ["C", 0.8333, 0.8333, 0.0637], ["C", 0.6667, 1.0, 0.0637], ["C", 0.8333, 0.3333, 0.0637], ["C", 0.0, 0.6667, 0.0637], ["C", 0.0, 0.1667, 0.0637], ["Si", 0.1667, 0.5, 0.1021], ["Si", 0.3333, 0.8333, 0.1021], ["Si", 0.1667, 1.0, 0.1021], ["Si", 0.3333, 0.3333, 0.1021], ["Si", 0.5, 0.6667, 0.1021], ["Si", 0.5, 0.1667, 0.1021], ["Si", 0.6667, 0.5, 0.1021], ["Si", 0.8333, 0.8333, 0.1021], ["Si", 0.6667, 1.0, 0.1021], ["Si", 0.8333, 0.3333, 0.1021], ["Si", 0.0, 0.6667, 0.1021], ["Si", 0.0, 0.1667, 0.1021], ["C", 0.1667, 0.6667, 0.1149], ["C", 0.3333, 0.0, 0.1149], ["C", 0.1667, 0.1667, 0.1149], ["C", 0.3333, 0.5, 0.1149], ["C", 0.5, 0.8333, 0.1149], ["C", 0.5, 0.3333, 0.1149], ["C", 0.6667, 0.6667, 0.1149], ["C", 0.8333, 0.0, 0.1149], ["C", 0.6667, 0.1667, 0.1149], ["C", 0.8333, 0.5, 0.1149], ["C", 0.0, 0.8333, 0.1149], ["C", 0.0, 0.3333, 0.1149], ["Si", 0.1667, 0.6667, 0.1532], ["Si", 0.3333, 0.0, 0.1532], ["Si", 0.1667, 0.1667, 0.1532], ["Si", 0.3333, 0.5, 0.1532], ["Si", 0.5, 0.8333, 0.1532], ["Si", 0.5, 0.3333, 0.1532], ["Si", 0.6667, 0.6667, 0.1532], ["Si", 0.8333, 0.0, 0.1532], ["Si", 0.6667, 0.1667, 0.1532], ["Si", 0.8333, 0.5, 0.1532], ["Si", 0.0, 0.8333, 0.1532], ["Si", 0.0, 0.3333, 0.1532], ["C", 1.0, 0.5, 0.1658], ["C", 0.1667, 0.8333, 0.1658], ["C", 0.0, 0.0, 0.1658], ["C", 0.1667, 0.3333, 0.1658], ["C", 0.3333, 0.6667, 0.1658], ["C", 0.3333, 0.1667, 0.1658], ["C", 0.5, 0.5, 0.1658], ["C", 0.6667, 0.8333, 0.1658], ["C", 0.5, 1.0, 0.1658], ["C", 0.6667, 0.3333, 0.1658], ["C", 0.8333, 0.6667, 0.1658], ["C", 0.8333, 0.1667, 0.1658], ["Si", 1.0, 0.5, 0.2042], ["Si", 0.1667, 0.8333, 0.2042], ["Si", 0.0, 0.0, 0.2042], ["Si", 0.1667, 0.3333, 0.2042], ["Si", 0.3333, 0.6667, 0.2042], ["Si", 0.3333, 0.1667, 0.2042], ["Si", 0.5, 0.5, 0.2042], ["Si", 0.6667, 0.8333, 0.2042], ["Si", 0.5, 1.0, 0.2042], ["Si", 0.6667, 0.3333, 0.2042], ["Si", 0.8333, 0.6667, 0.2042], ["Si", 0.8333, 0.1667, 0.2042], ["C", 0.1667, 0.6667, 0.217], ["C", 0.3333, 0.0, 0.217], ["C", 0.1667, 0.1667, 0.217], ["C", 0.3333, 0.5, 0.217], ["C", 0.5, 0.8333, 0.217], ["C", 0.5, 0.3333, 0.217], ["C", 0.6667, 0.6667, 0.217], ["C", 0.8333, 0.0, 0.217], ["C", 0.6667, 0.1667, 0.217], ["C", 0.8333, 0.5, 0.217], ["C", 0.0, 0.8333, 0.217], ["C", 0.0, 0.3333, 0.217], ["H", 0.1667, 0.6667, 0.2387], ["H", 0.3333, 0.0, 0.2387], ["H", 0.1667, 0.1667, 0.2387], ["H", 0.3333, 0.5, 0.2387], ["H", 0.5, 0.8333, 0.2387], ["H", 0.5, 0.3333, 0.2387], ["H", 0.6667, 0.6667, 0.2387], ["H", 0.8333, 0.0, 0.2387], ["H", 0.6667, 0.1667, 0.2387], ["H", 0.8333, 0.5, 0.2387], ["H", 0.0, 0.8333, 0.2387], ["H", 0.0, 0.3333, 0.2387], ["O", 0.2304, 0.362, 0.968], ["Dy", 0.4306, 0.6778, 0.8775], ["Ba", 0.1201, 0.985, 0.6949], ["O", 0.8267, 0.7546, 0.6988], ["O", 0.1558, 0.7358, 0.7698], ["O", 0.7464, 0.5792, 0.8161], ["Dy", 0.8347, 0.6048, 0.6724], ["O", 0.8821, 0.4205, 0.9108], ["Dy", 0.9555, 0.6246, 0.9316], ["O", 0.1507, 0.7536, 0.7012], ["O", 0.1693, 0.1756, 0.6569], ["O", 0.1106, 0.5149, 0.7324], ["O", 0.9125, 0.778, 0.7631], ["Dy", 0.6469, 0.2362, 0.684], ["O", 0.294, 0.4799, 0.692], ["O", 0.8483, 0.9741, 0.645], ["O", 0.5101, 0.9988, 0.5909], ["Dy", 0.675, 0.8193, 0.6736], ["O", 0.9866, 0.5114, 0.8106], ["O", 0.5881, 0.8261, 0.7118], ["Dy", 0.3975, 0.3549, 0.6764], ["O", 0.4018, 0.4193, 0.6334], ["O", 0.6444, 0.3435, 0.9669], ["Dy", 0.9931, 0.662, 0.7379], ["Ba", 0.3683, 0.7574, 0.9418], ["O", 0.6306, 0.3998, 0.6597], ["O", 0.003, 0.2506, 0.7044], ["O", 0.5643, 0.8741, 0.9043], ["O", 0.5288, 0.558, 0.861], ["O", 0.8686, 0.4471, 0.6973], ["Dy", 0.1224, 0.5355, 0.6886], ["O", 0.0616, 0.4232, 0.6485], ["Dy", 0.2011, 0.7832, 0.8698], ["Ba", 0.0863, 0.3602, 0.9264], ["O", 0.6261, 0.7915, 0.9662], ["O", 0.4899, 0.0039, 0.9659], ["Dy", 0.7774, 0.6789, 0.8628], ["O", 0.843, 0.9034, 0.8594], ["Ba", 0.3029, 0.896, 0.6269], ["Dy", 0.6905, 0.0211, 0.6182], ["O", 0.6897, 0.2276, 0.8305], ["O", 0.8318, 0.6659, 0.9659], ["O", 0.0201, 0.0166, 0.5905], ["Dy", 0.8775, 0.2993, 0.7345], ["Dy", 0.2349, 0.3817, 0.7332], ["Dy", 0.9879, 0.7244, 0.8045], ["Dy", 0.3514, 0.3401, 0.883], ["O", 0.6322, 0.1724, 0.7276], ["Dy", 0.4652, 0.2399, 0.7393], ["O", 0.4179, 0.8519, 0.8493], ["O", 0.166, 0.7623, 0.913], ["O", 0.6897, 0.3427, 0.5891], ["Ba", 0.3954, 0.0836, 0.8247], ["O", 0.231, 0.1646, 0.7379], ["O", 0.3427, 0.5354, 0.7675], ["O", 0.0184, 0.0111, 0.9649], ["O", 0.1585, 0.3554, 0.5879], ["Ba", 0.3917, 0.8488, 0.731], ["O", 0.2469, 0.0068, 0.8733], ["O", 0.0222, 0.5148, 0.9654], ["O", 0.2027, 0.5713, 0.871], ["O", 0.687, 0.6654, 0.6406], ["O", 0.8054, 0.6807, 0.9076], ["Ba", 0.2269, 0.0357, 0.927], ["O", 0.3199, 0.6652, 0.5896], ["Ba", 0.0404, 0.0536, 0.7748], ["O", 0.9884, 0.7007, 0.8524], ["O", 0.3668, 0.5182, 0.911], ["Ba", 0.4521, 0.468, 0.8107], ["Ba", 0.6507, 0.1963, 0.9277], ["O", 0.8349, 0.1652, 0.9634], ["Dy", 0.971, 0.2038, 0.6632], ["O", 0.1708, 0.8296, 0.9662], ["Ba", 0.675, 0.0139, 0.8565], ["Dy", 0.0891, 0.0454, 0.8555], ["Dy", 0.4688, 0.6429, 0.617], ["Ba", 0.8145, 0.918, 0.9268], ["O", 0.6697, 0.8284, 0.5908], ["O", 0.7367, 0.1522, 0.6551], ["O", 0.5165, 0.826, 0.6431], ["Dy", 0.7419, 0.388, 0.7991], ["O", 0.4916, 0.4275, 0.72], ["O", 0.1383, 0.8038, 0.5891], ["O", 0.4115, 0.1576, 0.6905], ["O", 0.1098, 0.955, 0.8151], ["Dy", 0.8936, 0.8257, 0.6181], ["Ba", 0.9441, 0.4232, 0.859], ["Dy", 0.1266, 0.5173, 0.7782], ["O", 0.4604, 0.2765, 0.9117], ["O", 0.5019, 0.509, 0.5864], ["Dy", 0.6144, 0.4497, 0.6165], ["O", 0.8617, 0.4597, 0.7597], ["O", 0.0244, 0.2833, 0.7646], ["Dy", 0.2129, 0.2302, 0.6139], ["O", 0.845, 0.182, 0.5894], ["O", 0.0006, 0.7407, 0.6437], ["O", 0.348, 0.1743, 0.5907], ["Ba", 0.5726, 0.515, 0.9385], ["O", 0.1184, 0.1785, 0.8944], ["Ba", 0.6467, 0.674, 0.7429], ["O", 0.5144, 0.2889, 0.7827], ["O", 0.8145, 0.643, 0.5891], ["O", 0.2805, 0.2542, 0.8407], ["Ba", 0.0002, 0.4829, 0.6067]]}, "definitions": "The barrier for holes is the channel's valence edge less the insulator's, and that for electrons is the insulator's conduction edge less the channel's. By our own rule, the glass's valence edge passes over one filled level for every 20 anions, which in oxides usually puts it 0.2 to 0.7 eV under the highest, and with nitrogen can put it further. Its conduction edge passes over up to as many empty levels that are spread over fewer than ten atoms.", "run_times": ["r²SCAN and HSE06 on the channel's crystal in our DFT code (8 atoms): 8 s on 16 vCPUs (Intel Xeon).", "melt, quench and vibrations of the glass with PET-MAD, 6 runs (92 atoms): 1,595 to 1,650 s each on 4 vCPUs (AMD EPYC).", "r²SCAN relaxation of the glass in our DFT code, 6 runs (92 atoms): 220 to 432 s each on 16 vCPUs (Intel Xeon).", "levels of the glass in our DFT code, once with HSE06 and twice with dielectric-dependent PBE0, 6 runs (92 atoms): 389 to 775 s each on 16 vCPUs (Intel Xeon).", "melt and quench of the insulator on the channel with PET-MAD, 10 runs (272 atoms): 1,109 to 1,597 s each on 16 vCPUs (AMD EPYC).", "r²SCAN relaxation of the stack in our DFT code, 10 runs (368 atoms): 346 to 741 s each on 16 vCPUs (Intel Xeon)."]}